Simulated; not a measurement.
{"formula": "Sc(NO3)2(OH)·3H2O", "space_group": "P-1", "property": "relaxed structure and formation energy", "method": {"name": "r²SCAN+rVV10", "program": "dft", "known_error": "On molecular and organic crystals with hydrogen in our tests, none with a Hubbard U, it put 14 formation energies 0.1 eV per atom below their measured enthalpies, and made volumes 5% too small, on average. Its competing phases and elements may have used any of our builds. Put on one zero, their energies agreed within 0.13 meV per atom in nine of ten, but about one magnetic run in fifty ended in another state."}, "notes": ["The hull is built from a list of measured and predicted phases of these elements, in the same method. Most of those were relaxed by a learned potential and then loosely by DFT, which in a few left the potential's cell as it was.", "In our tests the cohesive energies of 22 transition metals missed by 0.4 eV per atom on average, and a compound carries its elements' errors in proportion.", "The formation energy leaves out zero-point energy, which matters with so much hydrogen.", "The cohesive energy is relative to free atoms, and not to free molecules.", "A label such as N1 counts that element's sites, in the structure's order.", "Our list of phases has no other structure of this formula, so none was compared.", "In a crystal of molecules, the gap in r²SCAN+rVV10 was typically 35 to 45% narrower than by G₀W₀ in our tests."], "values": {"formation_energy_eV_per_atom": -1.194, "energy_above_hull_meV_per_atom": 0, "cohesive_energy_eV_per_atom": 4.13, "band_gap_eV": 4.12, "gap_is_direct": false, "least_direct_gap_eV": 4.16, "density_g_per_cm3": 2.11, "volume_Å3_per_atom": 9.45, "magnetic_order": "none", "dimensions_of_bonding": 0, "is_polar": false, "nearest_neighbours_Å": {"H–O": 0.97, "N–O": 1.21, "Sc–O": 2.06}, "neighbours": {"Sc": "7 O at 2.06 to 2.32 Å [distorted ScO₇ pentagonal bipyramid]", "N1 and N2": "3 O at 1.21 to 1.29 Å", "H1, H6 and H7": "1 O at 0.98 Å, facing 1 O at 1.72 to 1.73 Å (O–H···O 165 to 175°)", "H2, H3, H4 and H5": "1 O at 0.97 to 0.98 Å, facing 1 O at 1.77 to 1.90 Å (O–H···O 163 to 173°)", "O1, O4, O6 and O8": "1 N at 1.21 to 1.25 Å", "O2": "1 H at 0.97 Å and 2 Sc at 2.06 and 2.08 Å (Sc–O–Sc 107°)", "O3, O5 and O9": "2 H at 0.98 Å (106 to 108° apart) and 1 Sc at 2.11 to 2.20 Å", "O7 and O10": "1 N at 1.27 to 1.29 Å and 1 Sc at 2.27 to 2.32 Å (N–O–Sc 93 to 96°)"}, "shortest_distances_of_other_pairs_Å": {"Sc–Sc": 3.32}, "lowest_mixture_of_other_formulas": [{"formula": "Sc(NO3)3·3H2O", "space_group": "R-3", "share_of_atoms": 0.733, "formation_energy_eV_per_atom": -1.072, "structure_is_by_analogy": true}, {"formula": "H2O", "space_group": "R-3", "share_of_atoms": 0.15, "formation_energy_eV_per_atom": -1.067, "structure_is_from": "the Materials Project"}, {"formula": "Sc(OH)3", "space_group": "R-3", "share_of_atoms": 0.117, "formation_energy_eV_per_atom": -2.1, "structure_is_from": "the Materials Project"}], "energy_above_that_mixture_meV_per_atom": -3}, "measured": ["The calculation began from the structure of COD 4333799 (Inorganic Chemistry, 2013, doi:10.1021/ic301814z).", "Measured: density 1.889 g/cm³ (triclinic)."], "structure": {"cell": {"a": 7.529, "b": 7.319, "c": 8.027, "alpha": 73.95, "beta": 90.89, "gamma": 64.27}, "sites": [["Sc", "2i", 0.1954, 0.3569, 0.1585], ["N", "2i", 0.1607, 0.0686, 0.754], ["N", "2i", 0.4905, 0.3986, 0.3194], ["H", "2i", 0.0066, 0.3118, 0.4555], ["H", "2i", 0.0536, 0.7716, 0.9663], ["H", "2i", 0.1007, 0.4428, 0.6582], ["H", "2i", 0.1671, 0.9703, 0.3135], ["H", "2i", 0.3626, 0.9438, 0.411], ["H", "2i", 0.3724, 0.2047, 0.8952], ["H", "2i", 0.45, 0.8026, 0.9891], ["O", "2i", 0.0138, 0.1235, 0.6424], ["O", "2i", 0.0048, 0.6661, 1.0013], ["O", "2i", 0.0136, 0.4196, 0.3543], ["O", "2i", 0.2028, 0.9185, 0.8924], ["O", "2i", 0.265, 0.0258, 0.3038], ["O", "2i", 0.2647, 0.1659, 0.7242], ["O", "2i", 0.3504, 0.5496, 0.2019], ["O", "2i", 0.3734, 0.5848, 0.6158], ["O", "2i", 0.4047, 0.2528, 0.9886], ["O", "2i", 0.4776, 0.2223, 0.3648]], "relaxed_in": "r²SCAN+rVV10", "before_relaxation": {"source": "a measured one from the Crystallography Open Database", "space_group": "P-1", "cell": {"a": 7.516, "b": 7.682, "c": 8.254, "alpha": 70.8, "beta": 89.33, "gamma": 64.82}, "sites": [["Sc", "2i", 0.1944, 0.3556, 0.1572], ["N", "2i", 0.1556, 0.075, 0.7608], ["N", "2i", 0.4928, 0.3841, 0.3141], ["H", "2i", 0.019, 0.344, 0.423], ["H", "2i", 0.047, 0.721, 0.972], ["H", "2i", 0.058, 0.469, 0.66], ["H", "2i", 0.182, 0.999, 0.308], ["H", "2i", 0.34, 0.97, 0.398], ["H", "2i", 0.367, 0.222, 0.917], ["H", "2i", 0.499, 0.774, 0.996], ["O", "2i", 0.0131, 0.1283, 0.649], ["O", "2i", 0.0163, 0.6541, 0.9907], ["O", "2i", 0.0209, 0.4213, 0.3525], ["O", "2i", 0.1972, 0.9251, 0.8973], ["O", "2i", 0.2528, 0.0396, 0.3093], ["O", "2i", 0.2558, 0.1747, 0.7325], ["O", "2i", 0.3623, 0.5303, 0.1888], ["O", "2i", 0.3762, 0.6008, 0.6177], ["O", "2i", 0.3984, 0.249, 0.9919], ["O", "2i", 0.474, 0.217, 0.3625]]}}, "notes_on_the_results": {"notes": ["DFT reaches this structure both by itself and after a learned potential has taken the relaxation's first steps. No distortion of lower symmetry was looked for, except any that an order of spins or orbitals brings, so the crystal may be unstable against one.", "Its volume ends 6% smaller than in the measured structure from which it began. The calculation leaves out thermal and zero-point expansion.", "Through its 7 O, Sc shares edges with 1 Sc and 1 N. Through its 3 O, N1 shares no corner. Through its 3 O, N2 shares an edge with 1 Sc.", "The strongest bonds, judged by their lengths, form separate Sc₂N₂H₁₄O₁₄ and NO₃ groups, and the shortest contact between those is H–O at 1.72 Å. Between atoms other than H it is O–O at 2.69 Å.", "The formation energy is relative to hcp Sc (ferromagnetic in r²SCAN+rVV10, unlike the real metal; the moments lower that metal by about 40 meV per Sc atom), N₂ molecules, H₂ molecules and O₂ molecules.", "The relaxed crystal is itself among the listed phases, one from the Materials Project, and the Materials Project or the COD lists a sample in its space group.", "No moments survive from a start with parallel spins.", "The band gap is indirect, from the zone-boundary point k = (0, 0, 0.5) to the zone-boundary point k = (0.5, 0.5, 0). The least direct gap lies at the zone-boundary point k = (0.5, 0.5, 0). Here k is in the reciprocal axes of the conventional cell."]}, "run_times": {"relaxation_and_ground_state": ["The learned potential PET-MAD, first guess at the structure, which DFT may not use (40 atoms): 28 s on 4 vCPUs (AMD EPYC).", "r²SCAN+rVV10 single point, 2 runs (40 atoms, 3×3×3 k-mesh, spin-polarised): 12 to 13 s each on 16 vCPUs (AMD EPYC).", "r²SCAN+rVV10 relaxation, 4 runs (40 atoms): from 11 s (36 k-points, 2 steps) to 27 s (3×3×3 k-mesh, 12 steps) on 16 vCPUs (AMD EPYC), summing to 76 s.", "r²SCAN+rVV10 single point with band energies, 3 runs (40 atoms, 36 k-points): from 14 s (bands at 45 k-points) to 17 s (bands at 76 k-points) on 16 vCPUs (AMD EPYC), summing to 46 s.", "Together these used 41 vCPU-minutes."]}}